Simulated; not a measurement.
{"formula": "Gd3NiAlS7", "space_group": "P6_3", "property": "orbital make-up of the electronic states", "method": {"name": "r²SCAN, with Löwdin's projections of the states", "program": "our DFT code", "known_error": "In our tests on 61 crystals, our DFT code and VASP agreed within 0.05 eV on a centre and 1 point on a share nine times in ten, but another choice of orbitals often changes a share by 10 to 60% of itself, and typically moves a centre by 0.1 eV, or by 0.3 for an early metal's d and 0.7 for a metal's p."}, "notes": ["Our DFT code projects the states on free atoms' orbitals, made orthogonal by Löwdin's method, and our own script averages over energy, so counts and shares are approximate.", "A shell's centre is the mean energy of the middle 80% of its filled states, over all its element's atoms, and its marks are the means around their 10% and 90% points. Its count includes its share of the bonds, so a formally empty shell has one too.", "r²SCAN puts Gd's filled 4f states about 3 eV too high, and its empty ones too low.", "Energies are from the valence-band top, and states are counted down to −12 eV, or −17 for Gd 5d, Al 3p and S 3p. A shell may have gaps between its marks, so its centre is a mean and needn't be a level. Weight in a distant band can pull a mark far out, and the centre too.", "The shares of the highest filled and the lowest empty state are means over any states that are degenerate with them. Those within 0.3 eV can differ, since a flatter band nearby can outweigh that state.", "The rest of the states lies in shells that aren't named, such as most elements' outer s, or in no orbital, as between the atoms. Most metals' empty p shells aren't projected on, so their neighbours' counts and shares take in part of that weight.", "The d shell of Gd is wide enough to take in part of the neighbours' states, so its weight in the filled states can be too high.", "These states are calculated without spin–orbit coupling, which would split Gd 4f.", "The remaining notes are on the crystal's structure and ground state.", "r²SCAN can choose the wrong magnetic order, or give one to a crystal that really has none."], "caution": "The crystal's structure or ground state is in some doubt; see the notes after the results.", "structure": {"cell": {"a": 9.657, "c": 6.162}, "sites": [["Gd", "6c", 0.1553, 0.3765, 0], ["Ni", "2a", 0, 0, 0.3317], ["Al", "2b", "1/3", "2/3", 0.4248], ["S", "2b", "1/3", "2/3", 0.7862], ["S", "6c", 0.0912, 0.5686, 0.274], ["S", "6c", 0.0988, 0.2296, 0.5916]], "relaxed_in": "r²SCAN", "starting_structure": "a calculated one from the Open Quantum Materials Database"}, "values": {"filled_shells": {"Gd 5d": {"electrons_per_atom": 1.8, "centre_eV": null, "lower_mark_eV": null, "upper_mark_eV": -1.2}, "Gd 4f": {"electrons_per_atom": 7.1, "centre_eV": -4.62, "lower_mark_eV": -4.7, "upper_mark_eV": -4.5}, "Ni 3d": {"electrons_per_atom": 8.5, "centre_eV": -2.21, "lower_mark_eV": -4.2, "upper_mark_eV": -0.8}, "Al 3p": {"electrons_per_atom": 1.6, "centre_eV": null, "lower_mark_eV": null, "upper_mark_eV": -1.9}, "S 3p": {"electrons_per_atom": 4.7, "centre_eV": -2.44, "lower_mark_eV": -4.5, "upper_mark_eV": -0.8}}, "shares_within_0.3_eV_of_the_valence_band_top_percent": {"S 3p": 71, "Ni 3d": 20, "Gd 5d": 5, "Gd 4f": 1, "the rest": 3}, "shares_within_0.3_eV_of_the_conduction_band_bottom_percent": {"Ni 3d": 59, "S 3p": 22, "Gd 5d": 8, "Gd 4f": 6, "the rest": 4}, "shares_of_the_highest_filled_state_percent": {"S 3p": 76, "Ni 3d": 16, "Gd 5d": 4, "Gd 4f": 2, "the rest": 2}, "shares_of_the_lowest_empty_state_percent": {"Ni 3d": 62, "S 3p": 20, "Gd 5d": 9, "Gd 4f": 4, "the rest": 5}}, "ground_state": {"method": "r²SCAN", "program": "our DFT code", "energy_above_hull_meV_per_atom": 0, "magnetic_order": "antiferromagnetic"}, "notes_on_the_results": {"notes": ["Part of Gd 5d lies far down, among the s bands, which pull its lower mark down to −12.2 eV, and can pull its centre too, which comes out at −3.84 eV, so neither is given as a value.", "Part of Al 3p lies far down, among the s bands, which pull its lower mark down to −12.3 eV, and can pull its centre too, which comes out at −6.70 eV, so neither is given as a value.", "The remaining notes are on the crystal's structure and ground state.", "Without a U, the gap in r²SCAN of a compound with moments on an open d shell can be several times too narrow."]}, "run_times": {"this_property": ["Our DFT code, r²SCAN single point with density of states (48 atoms, 36 k-points, 216-point k-mesh for the density of states, spin-polarised): 22 min on 16 vCPUs (AMD EPYC)."]}}